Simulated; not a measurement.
{"formula": "Bi4Co6O19", "space_group": "R3", "property": "magnetic ground state among collinear orders", "method": {"name": "r²SCAN+U (U = 2.3 eV on Co)", "program": "dft", "known_error": "On oxides and halides with a U in our tests, it told rightly whether a magnet has a net moment or is an antiferromagnet in 158 of 184, missed measured ordered moments by 0.3 μB on average, and gave an order to 10 of 11 that really have none. Its competing phases and elements may have used any of our builds. Put on one zero, their energies agreed within 0.13 meV per atom in nine of ten, but about one magnetic run in fifty ended in another state."}, "notes": ["The moments are spins alone, and a site's is that within a sphere whose radius is about 0.4 of its atom's shortest bond.", "A label such as Bi2 counts that element's sites, in the structure's order.", "The values with spin–orbit coupling rest on a further run, with no atom moved and the spins started along c. All the others leave it out.", "With a U, an order of the d orbitals can distort a crystal far more than it really does."], "caution": "Some of these results are doubtful; see the notes after them.", "values": {"magnetic_order": "ferromagnetic", "kind_of_order_is_decided_in_this_method": false, "net_moment_μB_per_formula_unit": 8.0, "magnetisation_T": 0.3, "site_moments_μB": {"Bi2": 0.05, "Co1": 0.87, "Co2": 0.89, "O1": 0.22, "O5": 0.09, "O7": 0.11, "O2": 0.08, "O6": 0.07, "O3": 0.09, "O4": 0.11}, "spin_polarisation_at_fermi_level_percent": -87, "whole_band_gap_of_the_insulating_spin_eV": 1.51, "with_spin_orbit": {"sizes_of_spin_moments_μB": {"Co": 0.87, "O": {"from": 0.07, "to": 0.22}}, "net_spin_moment_μB_per_formula_unit": 8.0}, "without_it_on_the_same_k_points": {"sizes_of_spin_moments_μB": {"Co": 0.88, "O": {"from": 0.07, "to": 0.22}}, "net_spin_moment_μB_per_formula_unit": 8.0}, "list_of_orders": [{"order": "parallel spins", "energy_meV_per_magnetic_atom": 0}, {"order": "spins opposed in 1/3 of the Co1–Co2 pairs at 2.69 Å, 1/3 at 3.21 Å and none of the Co2–Co2 pairs at 3.22 Å", "energy_meV_per_magnetic_atom": 2.3}, {"order": "spins opposed in none of the Co1–Co2 pairs at 2.69 Å, 1/3 at 3.21 Å and none of the Co2–Co2 pairs at 3.22 Å", "energy_meV_per_magnetic_atom": 7.3}, {"order": "spins opposed in all of the Co1–Co2 pairs at 2.69 Å, all at 3.21 Å and none of the Co2–Co2 pairs at 3.22 Å", "energy_meV_per_magnetic_atom": 9.4}]}, "structure": {"cell": {"a": 12.048, "c": 7.47}, "sites": [["Bi", "3a", 0, 0, 0], ["Bi", "9b", 0.1082, 0.5555, 0.2384], ["Co", "9b", 0.0532, 0.604, 0.796], ["Co", "9b", 0.113, 0.3833, 0.9151], ["O", "3a", 0, 0, 0.6834], ["O", "9b", 0.0295, 0.355, 0.4009], ["O", "9b", 0.043, 0.7019, 0.3501], ["O", "9b", 0.0702, 0.186, 0.2564], ["O", "9b", 0.0984, 0.5473, 0.5883], ["O", "9b", 0.1984, 0.7582, 0.7445], ["O", "9b", 0.213, 0.7825, 0.119]], "relaxed_in": "r²SCAN+U (U = 2.3 eV on Co)", "starting_structure": "a calculated one from the Alexandria database"}, "ground_state": {"method": "r²SCAN+U", "program": "dft", "energy_above_hull_meV_per_atom": 135}, "notes_on_the_results": {"notes": ["By their coarse meshes of k-points, the list's energies can be several meV off.", "The polarisation is averaged over about 0.1 eV, and is negative since it favours the minority spin.", "The crystal's relaxation began in space group I23 with 29 atoms in the primitive cell, and didn't keep that symmetry.", "The magnetic order is undecided, since the lowest states are too close to rank with confidence. One of them has a net moment of 6.0 μB per formula unit, and the values are for another.", "No state is clearly lower than this one, of those found from 17 collinear starts. The list's distances and energies, per Co, are from rougher runs with fewer k-points, on the structure relaxed from parallel spins. With the two compared states relaxed and with the full k-points, the best other state lies 0.1 meV per Co lower. That is so slight that parallel spins are shown by convention. The list leaves out further states, from +8.0 up.", "The electrons with a U may settle in several states, and this is the lowest that a search found in this cell. The orbitals with a U have less symmetry than the starting structure, and the atoms were free to follow. A run that starts from free atoms' orbitals, with high parallel spins, ends instead in another metallic state. That lies 10 meV per atom above the lowest state that a search of the orbitals finds, with both on a starting guess that a learned potential had relaxed and DFT hadn't.", "The ground state's Fermi level lies about 0.3 eV below a gap of about 0.7 eV, with 2 holes between them for every 29 atoms. It is a half-metal, with its gap in the majority spin. The polarisation's average reaches an edge of that gap, so the polarisation isn't a half-metal's 100% in the other spin, and the crystal may only be near one.", "The crystal comes out as a metal with its U, which suits insulators: a U favours moments, and an order of charges or orbitals that would open a gap can be missed."]}}